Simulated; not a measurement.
{"formula": "AgCu2PS4", "space_group": "Pmn2_1", "property": "large polarons", "method": {"name": "r²SCAN, by Fröhlich's model and Feynman's solution of it, from the band masses, the Born charges and the vibrations at Γ", "program": "dft", "known_error": "In our tests on six simple semiconductors and halides, the electrons' coupling lay within 20% of the value that follows from measurements in five (listed by Devreese, arXiv:cond-mat/0004497) and was half of it in CuCl (whose measured phonon we took from memory), and holes, edges of d or f bands and compounds of Pb, Bi or Po weren't tested."}, "notes": ["Masses are in electron masses, at the polar phonons' energy from each band edge, and α is the Fröhlich coupling. The model leaves out short-range forces, which can trap a carrier whatever its α.", "Here k is in the reciprocal vectors of the cell that is given.", "The remaining notes are on the crystal's structure and ground state.", "r²SCAN puts Cu's and Ag's filled d levels too high, so such a compound's gap is typically 0.6 to 1.1 eV too narrow, and can close."], "structure": {"cell": {"a": 7.633, "b": 6.267, "c": 6.176}, "sites": [["Ag", "2a", 0, 0.1486, 0], ["Cu", "4b", 0.2486, 0.3187, 0.5009], ["P", "2a", 0, 0.8129, 0.5085], ["S", "2a", 0, 0.1343, 0.5937], ["S", "2a", 0, 0.779, 0.174], ["S", "4b", 0.2204, 0.6622, 0.6333]], "relaxed_in": "r²SCAN", "starting_structure": "a calculated one from the Materials Project"}, "values": {"electron_frohlich_coupling": 0.254, "electron_polaron_binding_meV": 8.5, "electron_polaron_mass_m_e": 0.27, "hole_frohlich_coupling": 0.44, "hole_polaron_binding_meV": 15, "hole_polaron_mass_m_e": 0.83, "mean_longitudinal_polar_phonon_meV": 33}, "ground_state": {"method": "r²SCAN", "program": "dft", "energy_above_hull_meV_per_atom": 0, "magnetic_order": "none"}, "notes_on_the_results": {"notes": ["ε∞ is 7.83 and ε₀ is 9.58, and 1/ε∞ − 1/ε₀, as a mean over directions, is 0.0234. The longitudinal polar modes that screen most lie between 19 and 63 meV. One mean stands for them only roughly.", "Electrons, at Γ: the conductivity mass is 0.26, and α uses ⟨√m⟩² = 0.26. Summed over the polar modes, α is 0.25, and with a mean phonon of 33 meV the length √(ħ/2mω) is 21.1 Å. The polaron is bound by 8.5 meV, and its mass is 0.27.", "Holes, at the zone-boundary point k = (0, 0.5, 0): the conductivity mass is 0.76, and α uses ⟨√m⟩² = 0.80. Summed over the polar modes, α is 0.44, and with a mean phonon of 34 meV the length √(ħ/2mω) is 11.9 Å. The polaron is bound by 14.9 meV, and its mass is 0.83."]}, "run_times": {"this_property": ["r²SCAN DFPT Γ-point phonons, permittivity and Born charges with their ground state (16 atoms, 54 k-points, 360-point k-mesh for the field's response in a reduced basis): 8.5 min on 16 vCPUs (AMD EPYC).", "r²SCAN single point with band energies, 2 runs (16 atoms, 36 k-points, bands at 56 k-points): 11 to 17 s each on 16 vCPUs (AMD EPYC).", "r²SCAN single point with band energies, 2 runs (16 atoms, 36 k-points): 38 s (bands at 17 k-points) and 38 s (bands at 10 k-points) on 4 vCPUs.", "Together these used 2.5 vCPU-hours."]}}